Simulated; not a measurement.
{"formula": "ScNi4Sn", "space_group": "F-43m", "property": "surface energy and work function", "of": {"face": "(1 0 0)", "terminations": ["Sc, with 2 Ni at 0.85 Å beneath it as cut", "2 Ni, with Sn at 0.86 Å beneath it as cut"]}, "method": {"name": "r²SCAN on a slab", "program": "dft", "known_error": "In our r²SCAN tests, work functions were 0.2 eV too low on average and up to 0.7 (37 faces of 16 crystals), and five elements' mean surface energies within 21% of measurement; compounds' are untested."}, "notes": ["The slab has no spin, so any moment that Ni would take up at the face is left out.", "The surface stress is rough: in our test on one face of a metal, it went from 0.8 to 1.9 N/m with the mesh and the thickness.", "The cut breaks 25.7 Sc–Ni (2.83 Å), 17.1 Ni–Ni (2.42 Å), 17.1 Ni–Sn (2.83 Å) and 8.6 Sc–Sn (2.96 Å) bonds per nm², for the two new faces together.", "The slab's two sides differ, so its energy and stress are their means, and any pair of numbers is in the order of the terminations.", "The slab is bare and stoichiometric. A learned potential (PET-OMat) chose its cut and starting positions, from which r²SCAN relaxed it, with its middle held. A reconstruction may have been missed, and no other thickness was tried.", "The values leave out spin–orbit coupling."], "structure": {"cell": {"a": 6.837}, "sites": [["Sc", "4a", 0, 0, 0], ["Ni", "16e", 0.6249, 0.6249, 0.6249], ["Sn", "4c", 0.25, 0.25, 0.25]], "relaxed_in": "r²SCAN", "starting_structure": "a measured one from the Crystallography Open Database", "slab": {"atoms": 30, "thickness_A": 17.1, "surface_cell": {"a": 4.83, "b": 4.83, "gamma": 90.0}}}, "values": {"mean_surface_energy_J_per_m2": 1.91, "work_function_eV": [3.25, 4.38], "mean_tensile_surface_stress_averaged_over_directions_N_per_m": 2.0, "outer_atoms_move_out_from_slab_middle_A": [{"Sc": -0.18}, {"Ni": -0.19}]}, "ground_state": {"method": "r²SCAN", "program": "dft", "energy_above_hull_meV_per_atom": 0, "magnetic_order": "none"}, "notes_on_the_results": {"notes": ["Another cut of this face gives 1.76 J/m²."]}, "run_times": {"this_property": ["The learned potential PET-OMat, first guess at the structure, which DFT may not use (6 atoms): 9 s on 4 vCPUs (AMD EPYC).", "The learned potential PET-OMat, screening and relaxations of candidate slabs, 3 runs (at most 112 atoms): from 44 s (1 face) to 3.9 min (7 faces) on 16 vCPUs (AMD EPYC), summing to 5.4 min.", "r²SCAN relaxation in a fixed cell, 6 runs (cell with vacuum): from 36 s (24 atoms, 64 k-points, 4 steps) to 3.2 min (48 atoms, 40 k-points, 5 steps) on 16 vCPUs, summing to 8.8 min.", "r²SCAN single point, 8 runs: from 20 s (24 atoms, 144 k-points, cell with vacuum) to 3.2 min (48 atoms, 84 k-points, cell with vacuum) on 16 vCPUs, summing to 14 min.", "r²SCAN single point, 3 runs (6 atoms): from 90 s (2,448 k-points) to 2.0 min (2,592 k-points) on 4 vCPUs (Intel Xeon), summing to 5.1 min.", "Together these used 7.9 vCPU-hours.", "These runs were for 6 cuts of its faces together."]}}